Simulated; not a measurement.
{"formula": "Tl2RhBr6", "space_group": "Fm-3m", "property": "magnetic ground state among collinear orders", "method": {"name": "r²SCAN+rVV10", "program": "dft", "known_error": "On oxides and halides that come out as metals without a U in our tests, it told rightly whether a magnet has a net moment or is an antiferromagnet in 25 of 44, and gave moments to 32 of 38 that have no magnetic order. Its competing phases and elements may have used any of our builds. Put on one zero, their energies agreed within 0.13 meV per atom in nine of ten, but about one magnetic run in fifty ended in another state."}, "notes": ["The moments are spins alone, and a site's is that within a sphere whose radius is about 0.4 of its atom's shortest bond. That holds only a third to three quarters of a 4d or 5d ion's spin.", "The values with spin–orbit coupling rest on a further run, with no atom moved and the spins started along c. All the others leave it out.", "Without a U, r²SCAN+rVV10 can turn an insulating oxide or halide with moments into a metal.", "The magnetic orders were compared without spin–orbit coupling, which is strong on Rh, and can change which is lowest.", "r²SCAN+rVV10 can give a metal moments that are too large, or that the real one lacks, and can choose the wrong order."], "caution": "Some of these results are doubtful; see the notes after them.", "values": {"magnetic_order": "ferromagnetic", "kind_of_order_is_decided_in_this_method": true, "net_moment_μB_per_formula_unit": 1.0, "magnetisation_T": 0.045, "site_moments_μB": {"Rh": 0.47, "Br": 0.05}, "spin_polarisation_at_fermi_level_percent": -97, "whole_band_gap_of_the_insulating_spin_eV": 1.38, "with_spin_orbit": {"sizes_of_spin_moments_μB": {"Rh": 0.38}, "net_spin_moment_μB_per_formula_unit": 0.85}, "without_it_on_the_same_k_points": {"sizes_of_spin_moments_μB": {"Rh": 0.46}, "net_spin_moment_μB_per_formula_unit": 1.0}, "list_of_orders": [{"order": "parallel spins", "energy_meV_per_magnetic_atom": 0}, {"order": "spins opposed in 1/4 of the Rh–Rh pairs at 7.13 Å", "energy_meV_per_magnetic_atom": 17.1}, {"order": "spins opposed in half of the Rh–Rh pairs at 7.13 Å (0.4 μB on Rh)", "energy_meV_per_magnetic_atom": 32}, {"order": "spins opposed in 2/3 of the Rh–Rh pairs at 7.13 Å (0.3 μB on Rh)", "energy_meV_per_magnetic_atom": 39}]}, "structure": {"cell": {"a": 10.082}, "sites": [["Tl", "8c", 0.25, 0.25, 0.25], ["Rh", "4a", 0, 0, 0], ["Br", "24e", 0.2443, 0, 0]], "relaxed_in": "r²SCAN+rVV10", "starting_structure": "a calculated one from the Alexandria database"}, "ground_state": {"method": "r²SCAN+rVV10", "program": "dft", "energy_above_hull_meV_per_atom": 39}, "notes_on_the_results": {"notes": ["By their coarse meshes of k-points, the list's energies can be several meV off.", "The polarisation is averaged over about 0.1 eV, and is negative since it favours the minority spin.", "This is the lowest state found from nine collinear starts. The list's distances and energies, per Rh, are from rougher runs with fewer k-points, on the structure relaxed from parallel spins. With the two compared states relaxed and with the full k-points, the best other state of short period (spins opposed in half of the pairs at 7.13 Å) lies 24 meV per Rh higher. An order that turns over less often, as with two layers up and two down, or unevenly, as with one spin in four, lies closer to parallel spins, at +10.2 meV per Rh with the full k-points, but isn't counted as the best other state. The list leaves out the state without moments, which lies at +49.", "The Rh ions lie on a symmetry axis and, by a rough count from the net moment, may have their d level partly filled. Uniform strains that split it led to no clearly lower state, but no run started from a Jahn–Teller distortion that alternates from ion to ion. So r²SCAN+rVV10 could have missed a gap that needs such a distortion, or an order of the orbitals or charges.", "It is a half-metal, with its gap in the majority spin."]}}